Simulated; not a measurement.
{"subject": "Segregation of Ru in place of Si to the (101) twin boundary of NiSi (MnP type)", "series": ["Guests in place of Si at the (101) twin boundary of NiSi (MnP type), in which the guest changes", "Ru in place of Si at the grain boundaries of NiSi (MnP type), in which the boundary changes"], "method": "Plane-wave PAW r²SCAN, at a cutoff of 480 eV, with no spin–orbit coupling, zero-point energy or entropy. The periodic cell has 224 sites and one guest for every 1.01 nm² of the boundary, 10.1 Å from its images. Its size is fixed, and its second boundary, whose atoms are held, is 13.3 Å away. The learned potential PET-MAD proposed forms at the boundary from 50 starts. r²SCAN relaxed 6 of those forms, mostly the likeliest to be lowest. The perfect crystal, in a cell of 96 sites, was searched likewise. Throughout, the perfect crystal included, the guest replaces one Si atom. It may prefer another sort of site, which isn't compared here. The boundary has more symmetry than the whole cell, so some of the forms that were relaxed may be near copies. Only the lowest of any that match is listed. A guest beside a vacancy wasn't tried, and a large one may lie lower there. Relaxations ran to 0.015 eV/Å, looser than the program's default, on 4 k-points with a Gaussian smearing of 0.25 eV. Each energy is a single point on 21 k-points, at a smearing of 0.15 eV, with a search for lower electronic states, extrapolated to no smearing. In those the program solves a few k-points and interpolates to the rest, which isn't its default, and the search's trials take a coarser mesh. The other cells' meshes are about as dense. The other methods are such single points on r²SCAN's lowest structures, scaled to their own volume of NiSi: PBEsol (360 eV, lengths × 0.9978) and RPBE (360 eV, lengths × 1.0162). Neighbours are an element's atoms up to 1.25 times as far as its nearest. A segregation energy is a form's energy less that of the guest's lowest form in the perfect crystal, so a negative one means that the boundary binds it. Whether the guest would dissolve or precipitate isn't tested.", "known_errors": "In our tests on 6 cases in conducting compounds, twice the area moved the lowest segregation energy by 0.03 eV on average (3% of the mean size, and at most 0.05 eV), and the change in the work of separation by 0.02 eV on average (2% of the mean size, and at most 0.03 eV). Harder searches on other potentials found a form over 0.05 eV lower, in the bulk or at the boundary, in 1 of 20 random cases, and on the faces in 1 of 20. The wider cells were of NiAl, RuAl and TiN, the searches were in those, ZrN and TaN, and neither had a silicide or an antisite.", "lab_check": "Too few measurements could be compared to pass or fail our segregation energies in conducting compounds. Against the only one, a loosely measured free energy in NiAl, r²SCAN bound the guest too strongly, by 438% of the measured size.", "clean_boundary": {"method": "r²SCAN", "crystal": "MnP type", "disorientation_deg": 85.01, "energy_J_m2": 0.573, "excess_volume_A": 0.15, "work_of_separation_J_m2": 3.5, "roomiest_hole_radius_A": 2.06, "roomiest_hole_radius_in_the_bulk_A": 1.93, "repeat_in_coincidence_cells": 2, "found_by": "A search of 978 trials on interatomic potentials, ranked by the learned PET-MAD, varied the grains' slide, the boundary's number of atoms and its repeat, at the crystal's composition. r²SCAN relaxed the lowest candidates, and this is the lowest of those that ended soundly, or the simplest that ties with it."}, "doubts": ["Some of these results are doubtful; see the notes after them."], "in_the_perfect_crystal": [{"form": "in place of Si", "r²SCAN": {"site_without_the_guest": {"neighbours": "6 Ni at a mean 2.34 Å and 4 Si at a mean 2.91 Å", "Voronoi_volume_A3": 12.3}, "guest_off_that_site_A": 0.47, "guest_to_neighbours_A": {"Ni": [2.41, 2.41, 2.61, 2.61, 2.65, 2.72, 2.93], "Si": [2.5, 2.5, 2.57, 2.96, 3.0, 3.01]}, "guest_Voronoi_volume_A3": 13.1, "largest_move_of_the_host_A": 0.4, "guest_Bader_charge_e": -0.28}}], "at_the_boundary": [{"form": "off its site, on the plane, with one Si site left empty 1.7 Å away", "r²SCAN": {"site_without_the_guest": {"neighbours": "7 Ni at a mean 2.35 Å and 9 Si at a mean 3.25 Å", "Voronoi_volume_A3": 12.1}, "guest_off_that_site_A": 1.68, "guest_to_neighbours_A": {"Si": [2.41, 2.44, 2.44, 2.6, 2.63], "Ni": [2.66, 2.75, 2.95, 2.96, 3.03, 3.03, 3.06, 3.07]}, "guest_Voronoi_volume_A3": 14.8, "largest_move_of_the_host_A": 1.74, "guest_Bader_charge_e": -0.37, "segregation_energy_eV": -1.33}}, {"form": "off its site, 1.8 Å from the plane, with one Si site left empty 1.6 Å away", "r²SCAN": {"site_without_the_guest": {"neighbours": "5 Ni at a mean 2.34 Å and 5 Si at a mean 2.83 Å", "Voronoi_volume_A3": 13.4}, "guest_off_that_site_A": 1.59, "guest_to_neighbours_A": {"Si": [2.27, 2.35, 2.43, 2.54, 2.7], "Ni": [2.47, 2.5, 2.56, 2.65, 2.72, 2.76, 2.88]}, "guest_Voronoi_volume_A3": 12.8, "largest_move_of_the_host_A": 0.24, "guest_Bader_charge_e": -0.74, "segregation_energy_eV": -0.54}}, {"form": "off its site, 2.2 Å from the plane, with one Si site left empty 1.7 Å away", "r²SCAN": {"site_without_the_guest": {"neighbours": "6 Ni at a mean 2.37 Å and 4 Si at a mean 2.83 Å", "Voronoi_volume_A3": 12.6}, "guest_off_that_site_A": 1.69, "guest_to_neighbours_A": {"Si": [2.29, 2.29, 2.42, 2.45], "Ni": [2.54, 2.54, 2.6, 2.6, 2.65, 2.94, 2.94]}, "guest_Voronoi_volume_A3": 13.3, "largest_move_of_the_host_A": 0.38, "guest_Bader_charge_e": -0.73, "segregation_energy_eV": -0.4}}], "lowest_form": {"segregation_energy_eV": {"r²SCAN": -1.33, "PBEsol": -1.16, "RPBE": -1.18}, "agreement": "The methods agree on the sign. In r²SCAN, PBEsol and RPBE the boundary binds the guest. They span 0.17 eV, or 13% of the largest."}, "cohesion": {"method": "The cell is parted at the weakest cut that was found for the clean boundary (others may be as weak) by 13 Å of vacuum, with a dipole correction, and relaxed. The change in the work of separation is the guest's energy on the faces less that in its lowest form at the boundary (Rice and Wang's measure), so a positive one strengthens it and a negative one embrittles it. This is ideal brittle parting, with no plasticity, and it matters only as far as the guest gathers there. r²SCAN relaxed 3 of the potential's forms on the faces.", "lab_check": "Too few measurements could be compared to pass or fail our changes to cohesion in conducting compounds. r²SCAN had the right sign for 0 of 2 guests that mechanical tests find to strengthen NiAl's boundaries, or for 2 of 2 with the guest left where the cut finds it. No other compound was checked.", "doubts": ["Some of these results are doubtful; see the notes after them."], "with_the_guest_in_its_lowest_form_on_or_just_under_either_face": {"form": "in place of Si, 2.8 Å beneath the outermost plane of a face that ends in Ni and Si", "r²SCAN": {"site_without_the_guest": {"neighbours": "5 Ni at a mean 2.29 Å and 4 Si at a mean 2.71 Å", "Voronoi_volume_A3": 12.4}, "guest_off_that_site_A": 1.16, "guest_to_neighbours_A": {"Si": [2.27, 2.35, 2.43, 2.55, 2.71], "Ni": [2.55, 2.62, 2.63, 2.74, 2.75]}, "guest_Voronoi_volume_A3": 13.2, "largest_move_of_the_host_A": 1.37, "guest_Bader_charge_e": -0.75, "change_in_work_function_eV": -0.13, "segregation_energy_eV": -2.19}, "change_in_work_of_separation_eV_per_guest": {"r²SCAN": -0.86, "PBEsol": -0.94, "RPBE": -0.81}, "at_this_coverage": {"r²SCAN": {"J_m2": -0.14, "percent_of_the_clean_work": -3.9}}, "agreement": "The methods agree on the sign. In r²SCAN, PBEsol and RPBE it lowers the work of separation of the boundary. They span 0.13 eV, or 14% of the largest."}, "with_the_guest_left_where_that_cut_finds_it": {"form": "in place of Si, 1.1 Å beneath the outermost plane of a face that ends in Ni and Si, though open to the vacuum", "r²SCAN": {"site_without_the_guest": {"neighbours": "6 Ni at a mean 2.32 Å and 5 Si at a mean 3.34 Å"}, "guest_off_that_site_A": 1.21, "guest_to_neighbours_A": {"Si": [2.46, 2.46, 2.57, 2.68], "Ni": [2.64, 2.64, 2.65, 2.79, 2.8, 3.21, 3.21]}, "largest_move_of_the_host_A": 1.34, "guest_Bader_charge_e": -0.3, "change_in_work_function_eV": -0.22, "segregation_energy_eV": -0.9}, "change_in_work_of_separation_eV_per_guest": {"r²SCAN": 0.43, "PBEsol": 0.33, "RPBE": 0.41}, "at_this_coverage": {"r²SCAN": {"J_m2": 0.07, "percent_of_the_clean_work": 1.9}}, "agreement": "The methods agree on the sign. In r²SCAN, PBEsol and RPBE it raises the work of this parting, which isn't the easiest. They span 0.10 eV, or 23% of the largest."}, "notes_on_the_results": {"doubts": ["A form that counts on the faces moves three or more of the host's atoms by over 0.6 Å in this narrow cell, so its energy may depend on the coverage. ", "So its faces are metastable, and the value of a guest that disturbs them is unsure by up to about 1.3 eV."]}}, "structure": {"about": "The lowest form at the boundary, relaxed in r²SCAN, in Å, from the guest outwards. The boundary is normal to z.", "cell": [[6.689, 7.559, 0.0], [-6.689, 7.559, 0.0], [0.0, 0.0, 26.658]], "atoms": "Ru 0.00 0.00 0.00; Si 0.00 -2.41 0.04; Si 1.54 0.46 1.83; Si -1.55 0.46 1.84; Si 1.67 -0.16 -1.98; Si -1.65 -0.16 -2.04; Ni 0.01 -1.68 -2.06; Ni 0.00 2.10 1.78; Ni -1.64 -1.83 1.64; Ni 1.64 -1.83 1.64; Ni -3.01 -0.18 0.24; Ni 3.02 -0.18 0.24; Ni -1.40 2.09 -1.74; Ni 1.40 2.09 -1.75; Si 0.00 1.61 -3.38; Si 0.00 -2.11 3.21; Si -3.27 1.99 -0.50; Si 3.27 1.99 -0.50; Ni -1.61 3.58 0.26; Ni 1.61 3.58 0.26; Si 0.00 1.07 3.85; Si -1.71 -3.17 -1.94; Si 1.72 -3.17 -1.94; Si -3.33 -2.50 0.10; Si 3.33 -2.50 0.10; Ni -3.24 2.04 1.74; Ni 3.24 2.04 1.74; Ni -0.01 -0.48 -4.23; Ni -3.44 -1.61 -1.94; Ni 3.45 -1.61 -1.94; Ni -1.64 -0.55 4.00; Ni 1.64 -0.55 4.00; Ni -1.63 -4.08 0.25; Ni 1.64 -4.08 0.25; Si 1.66 3.62 2.50; Si -1.66 3.62 2.50; Si 3.19 1.75 -3.22; Si -3.19 1.76 -3.22; Si 0.00 -2.76 -4.00; Si -1.57 4.35 -1.93; Si 1.57 4.35 -1.93; Si -1.68 -4.02 2.50; Si 1.68 -4.02 2.50; Si -3.30 -2.07 3.21; Si 3.30 -2.07 3.21; Si -3.32 1.01 3.81; Si 3.32 1.01 3.81; Ni 0.00 3.34 4.05; Si -4.94 0.51 1.74; Si 4.94 0.52 1.75; Ni -3.26 -0.41 -4.14; Ni 3.28 -0.41 -4.15; Si 0.00 5.36 0.14; Ni -5.36 -0.24 -0.43; Ni 5.37 -0.24 -0.43; Ni 4.92 -1.77 1.63; Ni -4.92 -1.77 1.63; Ni 1.64 3.28 -4.13; Ni -1.63 3.28 -4.13; Si -5.01 -0.06 -2.68; Si 5.02 -0.06 -2.68; Ni 0.00 -5.49 1.80; Si -3.39 -2.69 -3.93; Ni 0.00 -2.06 5.47; Si 3.39 -2.69 -3.93; Ni 0.00 1.75 -5.62; Si 0.00 -5.88 -0.38; Ni 1.68 1.69 5.42; Ni -1.68 1.69 5.42; Ni 0.00 -4.29 4.08; Si 1.65 0.14 -5.72; Si -1.65 0.14 -5.74; Ni -1.66 -5.46 -1.87; Ni 1.66 -5.46 -1.87; Ni 1.69 -2.11 -5.54; Ni -1.70 -2.11 -5.55; Ni -1.75 -4.27 -4.11; Ni 1.75 -4.27 -4.11; Ni -3.33 3.28 4.05; Ni 3.34 3.28 4.05; Ni 0.00 5.97 -2.06; Si 0.00 4.88 -4.01; Si 0.00 5.56 3.14; Ni -5.00 -0.55 3.96; Ni 5.00 -0.55 3.96; Si 1.67 -0.52 6.26; Si -1.66 -0.53 6.26; Si 0.00 -5.73 -3.40; Ni 3.28 1.76 -5.55; Ni -3.28 1.76 -5.55; Ni -3.33 -2.03 5.47; Ni 3.33 -2.03 5.47; Si 1.67 -3.63 5.61; Si -1.67 -3.64 5.62; Si 1.68 3.96 5.60; Si -1.68 3.95 5.62; Si 0.00 1.40 6.98; Si 1.66 3.28 -6.38; Si -1.66 3.28 -6.39; Si 0.00 -2.38 -7.09; Ni -5.01 1.67 5.39; Ni 5.01 1.66 5.39; Si -4.96 0.20 -5.71; Si 0.00 -6.56 3.78; Si 4.96 0.19 -5.73; Si 0.00 0.72 -7.72; Ni 0.00 5.53 5.43; Si -3.35 1.40 6.97; Ni 0.01 -0.81 7.82; Si 3.35 1.40 6.97; Si 1.71 -4.31 -6.37; Si -1.70 -4.32 -6.37; Ni 1.68 5.49 -5.56; Ni -1.68 5.49 -5.57; Si -5.01 -0.53 6.22; Si 5.01 -0.54 6.23; Ni 1.67 -0.87 -7.85; Ni 0.00 -5.79 -5.63; Ni -1.67 -0.87 -7.90; Si 0.00 -3.07 7.58; Si 3.35 -2.38 -7.12; Si -3.34 -2.38 -7.13; Ni 0.00 7.17 -4.26; Si -3.32 0.73 -7.69; Si 3.33 0.73 -7.68; Ni 1.67 2.92 7.72; Ni -1.67 2.91 7.76; Ni 0.01 2.98 -7.96; Ni 3.34 -0.81 7.81; Ni -3.35 -0.81 7.81; Si 0.00 4.50 7.56; Si 0.00 5.20 -7.12; Si -3.34 -3.07 7.57; Si 3.34 -3.07 7.58; Ni 3.33 2.98 -7.96; Ni -3.34 2.98 -7.95; Ni 0.01 -4.58 -7.93; Ni 1.68 -4.66 7.72; Ni -1.67 -4.66 7.76; Si 0.00 -6.16 6.96; Ni -5.00 -0.84 -7.85; Ni -0.01 1.41 9.24; Ni 5.01 -0.85 -7.89; Ni -1.67 1.34 -9.26; Ni 1.67 1.37 -9.27; Si -1.67 -0.16 9.38; Si 1.67 -0.16 9.44; Ni 1.67 -2.41 9.13; Ni -1.67 -2.44 9.12; Ni -0.01 -2.37 -9.36; Ni -3.34 1.41 9.24; Ni 3.35 1.41 9.24; Ni -3.34 -2.36 -9.39; Ni 3.35 -2.36 -9.39; Si 1.67 -0.83 -10.08; Si 0.00 -6.84 -7.71; Ni 0.01 6.76 7.80; Si -1.67 3.63 -9.52; Si -1.67 -0.87 -10.20; Si 1.67 3.63 -9.58; Si -1.67 -3.94 -9.51; Si 1.67 -3.93 -9.57; Si 1.67 2.94 9.95; Ni -1.67 5.11 9.12; Ni 5.01 1.34 -9.25; Ni 1.67 5.15 9.12; Si -1.67 2.91 10.07; Ni -5.01 1.37 -9.26; Si 5.02 -0.16 9.38; Si -5.02 -0.16 9.43; Ni -0.01 5.20 -9.38; Si 0.00 1.07 -10.81; Si 0.00 -2.71 10.68; Si 1.67 -4.61 9.95; Ni 0.00 -6.15 9.23; Si -1.67 -4.65 10.07; Si -5.01 -0.82 -10.08; Si -3.34 1.07 -10.81; Si 3.34 1.07 -10.81; Si 5.01 -0.86 -10.20; Si 0.01 0.36 11.44; Si -3.34 -2.71 10.68; Si 3.35 -2.71 10.68; Ni -1.67 -1.20 11.35; Ni 1.67 -1.24 11.48; Si 0.00 4.84 10.68; Ni 0.13 -1.10 -11.70; Ni 0.13 2.68 11.56; Ni -1.67 2.58 -11.49; Si 3.34 0.36 11.44; Si -3.35 0.36 11.44; Ni 1.67 2.54 -11.62; Si 0.01 -3.41 -11.57; Ni 3.22 -1.10 -11.70; Ni -3.47 -1.10 -11.70; Si 0.01 4.14 -11.57; Ni 3.22 2.68 11.56; Ni -3.47 2.68 11.56; Ni 5.02 -1.20 11.35; Si 3.34 -3.42 -11.57; Si -3.35 -3.42 -11.57; Ni 0.13 -4.88 11.56; Ni -5.02 -1.24 11.48; Si 0.00 -6.49 -10.81; Ni -1.67 -4.98 -11.49; Ni 1.67 -5.02 -11.62; Ni -0.26 1.15 -13.05; Ni -0.26 -2.63 12.92; Si -1.67 -0.77 -13.10; Si 1.67 -0.11 -13.19; Ni 0.13 6.46 -11.70; Si -1.67 3.01 12.96; Ni -3.08 1.15 -13.05; Si 0.01 -7.19 11.44; Ni -3.08 -2.63 12.92; Ni 3.61 1.15 -13.05; Si 1.67 3.67 13.05; Ni 3.61 -2.63 12.92; Si 1.67 -3.89 13.05; Ni -0.26 4.93 12.92; Si -1.67 -4.55 12.96; Si 5.02 -0.77 -13.10; Si -5.02 -0.11 -13.19; Ni -0.26 -6.41 -13.05"}, "notes_on_the_results": {"doubts": ["A form that counts at the boundary moves three or more of the host's atoms by over 0.6 Å in this narrow cell, so its energy may depend on the coverage. "]}, "run_times": ["relaxations with the learned potential PET-MAD, which propose the guest's sites, 3 runs (96 to 224 atoms): 73 to 627 s each on 16 vCPUs (AMD EPYC, Intel Xeon).", "r²SCAN relaxation, 2 runs (96 atoms): 98 to 286 s each on 8 vCPUs (AMD EPYC, Intel Xeon).", "r²SCAN single point, with a search for lower electronic states, in the DFT code, 2 runs (96 atoms): 336 to 483 s each on 8 vCPUs (AMD EPYC).", "PBEsol stresses of the perfect crystal, for its lattice, in the DFT code (8 atoms): 54 s on 16 vCPUs (AMD EPYC).", "PBEsol single point, with a search for lower electronic states, in the DFT code, 2 runs (96 atoms): 165 to 283 s each on 8 vCPUs (AMD EPYC).", "RPBE stresses of the perfect crystal, for its lattice, in the DFT code (8 atoms): 49 s on 16 vCPUs (AMD EPYC).", "RPBE single point, with a search for lower electronic states, in the DFT code, 2 runs (96 atoms): 156 to 209 s each on 8 vCPUs (AMD EPYC).", "r²SCAN relaxation (224 atoms): 14 s on one H200.", "r²SCAN relaxation, 15 runs (224 atoms): 170 to 1,123 s each on 16 vCPUs (AMD EPYC, AMD EPYC 9755, Intel Xeon, Intel Xeon 6975P-C, Intel Xeon Platinum 8488C).", "r²SCAN single point, with a search for lower electronic states, in the DFT code, 2 runs (224 atoms): 51 to 81 s each on one H200.", "r²SCAN single point, with a search for lower electronic states, in the DFT code, 7 runs (224 atoms): 63 to 84 s each on one H100.", "PBEsol single point, with a search for lower electronic states, in the DFT code, 5 runs (224 atoms): 30 to 43 s each on one H100.", "RPBE single point, with a search for lower electronic states, in the DFT code, 3 runs (224 atoms): 34 to 50 s each on one H100.", "RPBE single point, with a search for lower electronic states, in the DFT code, 2 runs (224 atoms): 33 to 40 s each on one H200.", "r²SCAN relaxation (224 atoms): 20 s on one H100."]}